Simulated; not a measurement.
{"material": "Zr₂Ga on c-BN(110)", "family": "contacts to nitride semiconductors", "design": {"semiconductor": "c-BN", "face": "(110)", "contact": "Zr2Ga"}, "name": "Zr₂Ga on c-BN(110)", "semiconductor": "c-BN", "semiconductor_face": "(110)", "contact": "Zr2Ga", "contact_structure": "relaxed from COD 1524521", "contact_space_group": "I4/mcm", "spin": "none, so any magnetic order is left out", "terminating_element": null, "segregated_element": null, "method": "Periodic cells of alternating semiconductor and contact, each with two interfaces and its own orientation of the contact, which takes the strain. The learned potential PET-MAD chose each cell's endings and arrangement. Our DFT code then relaxed all but the semiconductor's middle in r²SCAN (PAW, 480 eV). A barrier joins r²SCAN's Fermi level to the bulk's HSE06 band edges through the electrostatic potential in that middle, with spin–orbit coupling in the valence edge. It and the interface energy are means of the cell's two interfaces. The interface energy is against the bulk semiconductor and the strained contact, whose strain energy is the learned potential's, at the chemical potentials given, which are in the middle of any range that is left free, and against the pure element for any added atoms. That with no reservoir has each cell at the potentials that favour it least, of those that the two crystals allow. A relaxation has settled once its forces are under 0.12 eV/Å and the next step promises under 0.03 eV, or once they are under 0.35 eV/Å and two steps have gained under 0.03 eV.", "check_against_measurements": {"summary": "This method failed its comparison with measurements on such contacts. Against published electron barriers of 13 contacts on GaN and AlN, it was 1.16 eV off (root mean square), though studies of n-type and p-type layers differ by more than that among themselves. Within one study, the difference between two contacts was 1.00 eV off, which is worse than the 0.42 eV of predicting none. AlGaN₂, BN, most compounds and interface energies are unchecked. That comparison came before the search was made to favour stoichiometric faces, and a rerun of most of its cases was still worse than predicting none. The calculated gaps of GaN and AlN are 3.15 and 5.61 eV, against a measured 3.43 (Liu et al., MRS Proceedings) and 6.02 (Physical Review B 82, 075208, 2010). So these values are this method's, and aren't known to be a real contact's.", "properties": {}}, "notes": ["with one cell, the barrier is that of the arrangement found, and another search could give a different one", "every interface is clean and at 0 K; the search lets the outer 3 to 4 Å of each crystal mix, which for a reactive metal can take up most or all of the contact, as that may be only 11 Å thick", "the search is short and can miss the lowest arrangement, and the barriers have no image lowering or band bending", "the k-mesh is shifted to leave out the zone's centre, so states at a band's very edge aren't sampled; a negative barrier means that the Fermi level lies in the band, and its size is rough", "VASP supplied the band edges' small steps from the k-mesh to the true extrema, and the spin–orbit shift", "in choosing the cells, any more or less N than a stoichiometric face has was priced at whichever end of the semiconductor's range of chemical potentials favours it least"], "electron_barrier_eV": 3.54, "hole_barrier_eV": 2.24, "hse06_band_gap_eV": 5.78, "interface_energy_J_per_m2": 2.18, "interface_energy_with_no_reservoir_J_per_m2": 2.94, "values_are": "means over the cells", "cells_without_a_result": 0, "barrier_standard_error_eV": 0.27, "barrier_standard_error_is": "from the 0.27 eV by which such a contact's cells usually scatter", "chemical_potentials_against_the_elements_eV": {"B": -1.32, "N": -1.32, "Zr": -0.4, "Ga": -0.81}, "cells": [{"contact_face": "(310)", "contact_strains_percent": [2.2, -5.9], "area_angstrom2": 55.4, "formula": "B86Ga12N90Zr24", "electron_barrier_eV": 3.54, "hole_barrier_eV": 2.24, "interface_energy_J_per_m2": 2.18, "k_mesh": [6, 4, 1], "largest_force_eV_per_angstrom": 0.273, "relaxation_settled": true, "thickest_mixed_layer_angstrom": 0.0, "contact_atoms": 36, "contact_atoms_over_3.6_angstrom_from_the_semiconductors": 23, "structure_from_the_learned_potential": {"lattice_angstrom": [[-5.11, 0.0, 0.0], [-2.555, -10.84, 0.0], [0.004, -1.446, 31.996]], "species": ["Zr", "Zr", "Ga", "Ga", "Zr", "Zr", "Zr", "Zr", "Ga", "Ga", "Zr", "Zr", "N", "N", "N", "N", "N", "N", "B", "B", "B", "B", "B", "B", "N", "N", "N", "B", "B", "N", "N", "B", "N", "B", "B", "N", "B", "N", "B", "N", "B", "N", "B", "N", "N", "B", "B", "B", "B", "B", "N", "N", "N", "N", "N", "B", "B", "N", "N", "N", "N", "N", "N", "N", "B", "B", "B", "B", "B", "B", "N", "N", "N", "N", "N", "N", "B", "B", "B", "B", "B", "B", "N", "N", "N", "N", "N", "N", "B", "B", "B", "B", "B", "B", "N", "N", "N", "N", "N", "N", "B", "B", "B", "B", "B", "B", "N", "N", "N", "N", "N", "N", "B", "B", "B", "B", "B", "B", "N", "N", "N", "N", "N", "N", "B", "B", "B", "B", "B", "B", "N", "N", "N", "B", "N", "N", "N", "B", "B", "B", "B", "B", "N", "N", "B", "N", "B", "N", "N", "B", "B", "N", "B", "B", "B", "B", "B", "N", "N", "N", "B", "N", "B", "N", "N", "B", "B", "N", "N", "B", "N", "B", "B", "N", "N", "N", "B", "B", "B", "B", "B", "B", "N", "N", "N", "N", "N", "N", "Zr", "Zr", "Zr", "Ga", "Ga", "Zr", "Zr", "Zr", "Ga", "Ga", "Zr", "Zr", "Zr", "Zr", "Ga", "Ga", "Zr", "Zr", "Zr", "Zr", "Ga", "Ga", "Zr", "Zr"], "cartesian_positions_angstrom": [[-5.113, -1.861, -12.558], [-5.11, -5.471, -12.289], [-3.851, -8.06, -12.029], [-6.364, -8.062, -12.029], [-5.113, -10.688, -11.92], [-2.553, -3.55, -11.792], [-2.553, -6.139, -10.365], [-2.556, -9.772, -10.25], [-3.831, -1.6, -10.053], [-1.273, -1.599, -10.048], [-5.109, -7.789, -9.193], [-5.111, -4.292, -9.179], [-6.435, -6.237, -8.394], [-3.785, -6.238, -8.394], [-1.313, -2.708, -8.354], [-3.798, -2.707, -8.357], [-6.389, -9.912, -8.254], [-3.837, -9.918, -8.257], [-2.554, -7.055, -8.166], [-2.555, -3.44, -8.136], [-5.113, -10.678, -8.126], [-2.556, -10.736, -8.121], [-3.843, -1.83, -7.067], [-1.26, -1.828, -7.067], [-2.552, -0.905, -7.06], [-5.107, -0.92, -7.031], [-2.556, -4.503, -7.027], [-1.264, -5.427, -7.028], [-3.845, -5.427, -7.026], [-2.551, -8.099, -7.011], [-5.11, -4.601, -6.971], [-6.378, -8.996, -6.957], [-5.105, -8.182, -6.966], [-3.832, -8.997, -6.964], [-5.108, -3.638, -5.768], [-3.834, -2.715, -5.768], [-5.105, -7.237, -5.755], [-1.276, -2.715, -5.77], [-2.554, -3.61, -5.73], [-6.393, -6.337, -5.751], [-5.104, -10.84, -5.717], [-3.818, -6.337, -5.746], [-2.552, -10.849, -5.703], [-3.819, -9.946, -5.728], [-6.394, -9.95, -5.723], [-2.549, -7.216, -5.706], [-3.83, -1.815, -4.47], [-1.268, -1.816, -4.47], [-3.832, -5.419, -4.464], [-1.272, -5.422, -4.468], [-2.549, -0.912, -4.474], [-2.552, -4.513, -4.469], [-5.109, -4.513, -4.462], [-5.105, -0.911, -4.464], [-5.109, -8.124, -4.457], [-6.385, -9.027, -4.446], [-3.835, -9.03, -4.448], [-2.558, -8.131, -4.461], [-1.278, -2.71, -3.194], [-3.832, -9.936, -3.194], [-3.832, -2.71, -3.194], [-6.387, -9.936, -3.194], [-6.387, -6.323, -3.194], [-3.832, -6.323, -3.194], [0.0, 0.0, -3.194], [-2.555, -7.227, -3.194], [-2.555, 0.0, -3.194], [-5.11, -7.227, -3.194], [-5.11, -3.613, -3.194], [-2.555, -3.613, -3.194], [-5.11, -0.903, -1.916], [-2.555, -8.13, -1.916], [-2.555, -0.903, -1.916], [-5.11, -8.13, -1.916], [-5.11, -4.517, -1.916], [-2.555, -4.517, -1.916], [-6.387, -9.033, -1.916], [-1.278, -5.42, -1.916], [-3.832, -9.033, -1.916], [-3.832, -5.42, -1.916], [-3.832, -1.807, -1.916], [-1.278, -1.807, -1.916], [-6.387, -9.936, -0.639], [-6.387, -6.323, -0.639], [-3.832, -9.936, -0.639], [-3.832, -6.323, -0.639], [-3.832, -2.71, -0.639], [-1.278, -2.71, -0.639], [-5.11, -7.227, -0.639], [-5.11, -3.613, -0.639], [-2.555, -7.227, -0.639], [-2.555, -3.613, -0.639], [-2.555, 0.0, -0.639], [0.0, 0.0, -0.639], [-5.11, -8.13, 0.639], [-5.11, -4.517, 0.639], [-2.555, -8.13, 0.639], [-2.555, -4.517, 0.639], [-2.555, -0.903, 0.639], [-5.11, -0.903, 0.639], [-3.832, -5.42, 0.639], [-3.832, -1.807, 0.639], [-1.278, -5.42, 0.639], [-1.278, -1.807, 0.639], [-3.832, -9.033, 0.639], [-6.387, -9.033, 0.639], [-3.832, -6.323, 1.916], [-3.832, -2.71, 1.916], [-6.387, -6.323, 1.916], [-1.278, -2.71, 1.916], [-3.832, -9.936, 1.916], [-6.387, -9.936, 1.916], [-2.555, -3.613, 1.916], [-2.555, 0.0, 1.916], [-5.11, -3.613, 1.916], [0.0, 0.0, 1.916], [-2.555, -7.227, 1.916], [-5.11, -7.227, 1.916], [-2.555, -4.517, 3.194], [-2.555, -0.903, 3.194], [-5.11, -4.517, 3.194], [-5.11, -0.903, 3.194], [-2.555, -8.13, 3.194], [-5.11, -8.13, 3.194], [-1.278, -1.807, 3.194], [-3.832, -9.033, 3.194], [-3.832, -1.807, 3.194], [-6.387, -9.033, 3.194], [-1.278, -5.42, 3.194], [-3.832, -5.42, 3.194], [-1.278, -2.71, 4.466], [-3.835, -9.931, 4.47], [-3.835, -2.71, 4.464], [-2.554, -10.833, 4.455], [-6.39, -6.315, 4.472], [-3.832, -6.318, 4.473], [-6.388, -9.928, 4.467], [-2.553, -7.226, 4.465], [-5.112, -10.839, 4.463], [-5.11, -3.614, 4.46], [-2.556, -3.615, 4.462], [-5.111, -7.222, 4.461], [-2.555, -0.908, 5.739], [-5.11, -0.91, 5.731], [-1.278, -1.808, 5.73], [-2.559, -8.131, 5.738], [-3.83, -1.81, 5.729], [-5.115, -8.131, 5.733], [-5.113, -4.522, 5.753], [-6.39, -9.032, 5.741], [-3.837, -9.03, 5.741], [-2.56, -4.524, 5.75], [-6.388, -5.425, 5.753], [-3.837, -5.426, 5.751], [-2.559, -10.833, 6.988], [-5.113, -3.611, 7.001], [-2.555, -7.224, 6.994], [-1.272, -2.719, 7.008], [-3.845, -2.719, 7.01], [-3.828, -9.955, 7.008], [-2.557, -3.621, 7.014], [-6.402, -9.954, 7.01], [-5.115, -10.842, 7.032], [-6.384, -6.332, 7.031], [-3.837, -6.331, 7.029], [-5.108, -7.249, 7.045], [-1.295, -1.756, 8.246], [-5.106, -8.21, 8.246], [-2.558, -0.941, 8.25], [-3.822, -1.756, 8.25], [-2.556, -8.14, 8.258], [-3.845, -9.042, 8.27], [-6.371, -9.04, 8.272], [-5.115, -0.864, 8.316], [-2.56, -4.543, 8.307], [-5.112, -4.543, 8.353], [-3.84, -5.451, 8.34], [-6.384, -5.448, 8.341], [-5.109, -3.444, 9.369], [-2.556, -7.144, 9.392], [-2.556, -10.638, 9.441], [-2.556, -3.547, 9.46], [-1.289, -2.7, 9.503], [-3.822, -2.698, 9.504], [-6.455, -6.339, 9.604], [-3.767, -6.339, 9.605], [-6.441, -9.839, 9.645], [-3.78, -9.839, 9.642], [-5.109, -7.779, 10.417], [-2.554, -0.456, 10.52], [-2.554, -5.729, 11.378], [-3.833, -3.185, 11.55], [-1.272, -3.186, 11.553], [-2.556, -9.371, 11.572], [-5.11, -1.073, 12.998], [-5.108, -4.893, 13.281], [-6.374, -7.434, 13.253], [-3.837, -7.434, 13.253], [-5.11, -10.008, 13.551], [-2.557, -2.786, 13.928], [-2.554, -5.504, 15.126], [-2.554, -9.139, 15.257], [-1.274, -0.837, 15.563], [-3.832, -0.837, 15.564], [-5.11, -3.472, 15.829], [-5.109, -7.153, 15.911], [-5.11, -9.766, 17.336], [-2.552, -2.618, 17.468], [-3.834, -5.243, 17.702], [-1.268, -5.245, 17.701], [-2.554, -7.783, 17.988], [-5.11, -0.618, 18.179]]}, "structure_relaxed_in_r2scan": {"lattice_angstrom": [[-5.11, 0.0, 0.0], [-2.555, -10.84, 0.0], [0.0, -1.487, 31.941]], "species": ["Zr", "Zr", "Ga", "Ga", "Zr", "Zr", "Zr", "Zr", "Ga", "Ga", "Zr", "Zr", "N", "N", "N", "N", "N", "N", "B", "B", "B", "B", "B", "B", "N", "N", "N", "B", "B", "N", "N", "B", "N", "B", "B", "N", "B", "N", "B", "N", "B", "N", "B", "N", "N", "B", "B", "B", "B", "B", "N", "N", "N", "N", "N", "B", "B", "N", "N", "N", "N", "N", "N", "N", "B", "B", "B", "B", "B", "B", "N", "N", "N", "N", "N", "N", "B", "B", "B", "B", "B", "B", "N", "N", "N", "N", "N", "N", "B", "B", "B", "B", "B", "B", "N", "N", "N", "N", "N", "N", "B", "B", "B", "B", "B", "B", "N", "N", "N", "N", "N", "N", "B", "B", "B", "B", "B", "B", "N", "N", "N", "N", "N", "N", "B", "B", "B", "B", "B", "B", "N", "N", "N", "B", "N", "N", "N", "B", "B", "B", "B", "B", "N", "N", "B", "N", "B", "N", "N", "B", "B", "N", "B", "B", "B", "B", "B", "N", "N", "N", "B", "N", "B", "N", "N", "B", "B", "N", "N", "B", "N", "B", "B", "N", "N", "N", "B", "B", "B", "B", "B", "B", "N", "N", "N", "N", "N", "N", "Zr", "Zr", "Zr", "Ga", "Ga", "Zr", "Zr", "Zr", "Ga", "Ga", "Zr", "Zr", "Zr", "Zr", "Ga", "Ga", "Zr", "Zr", "Zr", "Zr", "Ga", "Ga", "Zr", "Zr"], "cartesian_positions_angstrom": [[-5.113, -1.8, -12.516], [-5.113, -5.433, -12.279], [-3.859, -8.022, -11.992], [-6.359, -8.024, -11.99], [-5.11, -10.695, -11.865], [-2.553, -3.478, -11.745], [-2.554, -6.11, -10.34], [-2.557, -9.701, -10.235], [-3.84, -1.499, -9.94], [-1.273, -1.498, -9.938], [-5.11, -7.799, -9.143], [-5.111, -4.314, -9.134], [-6.444, -6.215, -8.399], [-3.776, -6.216, -8.399], [-1.326, -2.694, -8.367], [-3.784, -2.694, -8.368], [-6.386, -9.891, -8.258], [-3.838, -9.894, -8.261], [-2.555, -7.091, -8.196], [-2.555, -3.457, -8.188], [-5.112, -10.711, -8.208], [-2.556, -10.754, -8.149], [-3.844, -1.823, -7.068], [-1.267, -1.823, -7.068], [-2.555, -0.896, -7.056], [-5.111, -0.919, -7.036], [-2.554, -4.49, -7.03], [-1.268, -5.415, -7.025], [-3.842, -5.414, -7.026], [-2.552, -8.099, -7.016], [-5.11, -4.592, -6.968], [-6.378, -8.996, -6.968], [-5.106, -8.172, -6.956], [-3.835, -8.998, -6.972], [-5.11, -3.624, -5.782], [-3.833, -2.71, -5.769], [-5.108, -7.224, -5.76], [-1.277, -2.709, -5.77], [-2.554, -3.603, -5.741], [-6.396, -6.333, -5.749], [-5.109, -10.831, -5.733], [-3.822, -6.331, -5.748], [-2.554, -10.841, -5.716], [-3.82, -9.942, -5.724], [-6.398, -9.942, -5.722], [-2.554, -7.211, -5.722], [-3.831, -1.813, -4.477], [-1.275, -1.813, -4.477], [-3.834, -5.42, -4.474], [-1.273, -5.422, -4.476], [-2.553, -0.911, -4.478], [-2.552, -4.515, -4.472], [-5.109, -4.512, -4.471], [-5.108, -0.914, -4.468], [-5.109, -8.127, -4.459], [-6.385, -9.028, -4.453], [-3.834, -9.03, -4.454], [-2.555, -8.133, -4.462], [-1.278, -2.71, -3.194], [-3.832, -9.936, -3.194], [-3.832, -2.71, -3.194], [-6.387, -9.936, -3.194], [-6.387, -6.323, -3.194], [-3.832, -6.323, -3.194], [0.0, 0.0, -3.194], [-2.555, -7.227, -3.194], [-2.555, 0.0, -3.194], [-5.11, -7.227, -3.194], [-5.11, -3.613, -3.194], [-2.555, -3.613, -3.194], [-5.11, -0.903, -1.916], [-2.555, -8.13, -1.916], [-2.555, -0.903, -1.916], [-5.11, -8.13, -1.916], [-5.11, -4.517, -1.916], [-2.555, -4.517, -1.916], [-6.387, -9.033, -1.916], [-1.278, -5.42, -1.916], [-3.832, -9.033, -1.916], [-3.832, -5.42, -1.916], [-3.832, -1.807, -1.916], [-1.278, -1.807, -1.916], [-6.387, -9.936, -0.639], [-6.387, -6.323, -0.639], [-3.832, -9.936, -0.639], [-3.832, -6.323, -0.639], [-3.832, -2.71, -0.639], [-1.278, -2.71, -0.639], [-5.11, -7.227, -0.639], [-5.11, -3.613, -0.639], [-2.555, -7.227, -0.639], [-2.555, -3.613, -0.639], [-2.555, 0.0, -0.639], [0.0, 0.0, -0.639], [-5.11, -8.13, 0.639], [-5.11, -4.517, 0.639], [-2.555, -8.13, 0.639], [-2.555, -4.517, 0.639], [-2.555, -0.903, 0.639], [-5.11, -0.903, 0.639], [-3.832, -5.42, 0.639], [-3.832, -1.807, 0.639], [-1.278, -5.42, 0.639], [-1.278, -1.807, 0.639], [-3.832, -9.033, 0.639], [-6.387, -9.033, 0.639], [-3.832, -6.323, 1.916], [-3.832, -2.71, 1.916], [-6.387, -6.323, 1.916], [-1.278, -2.71, 1.916], [-3.832, -9.936, 1.916], [-6.387, -9.936, 1.916], [-2.555, -3.613, 1.916], [-2.555, 0.0, 1.916], [-5.11, -3.613, 1.916], [0.0, 0.0, 1.916], [-2.555, -7.227, 1.916], [-5.11, -7.227, 1.916], [-2.555, -4.517, 3.194], [-2.555, -0.903, 3.194], [-5.11, -4.517, 3.194], [-5.11, -0.903, 3.194], [-2.555, -8.13, 3.194], [-5.11, -8.13, 3.194], [-1.278, -1.807, 3.194], [-3.832, -9.033, 3.194], [-3.832, -1.807, 3.194], [-6.387, -9.033, 3.194], [-1.278, -5.42, 3.194], [-3.832, -5.42, 3.194], [-1.281, -2.715, 4.464], [-3.829, -9.94, 4.465], [-3.832, -2.717, 4.464], [-2.554, -10.845, 4.47], [-6.387, -6.324, 4.473], [-3.835, -6.324, 4.474], [-6.389, -9.939, 4.465], [-2.556, -7.224, 4.464], [-5.109, -10.84, 4.466], [-5.112, -3.614, 4.467], [-2.556, -3.619, 4.469], [-5.111, -7.232, 4.476], [-2.555, -0.909, 5.73], [-5.11, -0.912, 5.747], [-1.28, -1.807, 5.733], [-2.557, -8.129, 5.734], [-3.83, -1.808, 5.732], [-5.111, -8.134, 5.744], [-5.111, -4.526, 5.75], [-6.385, -9.033, 5.743], [-3.838, -9.034, 5.742], [-2.556, -4.517, 5.757], [-6.388, -5.428, 5.76], [-3.834, -5.428, 5.76], [-2.555, -10.824, 6.996], [-5.11, -3.614, 6.997], [-2.555, -7.219, 7.004], [-1.262, -2.709, 7.016], [-3.849, -2.708, 7.015], [-3.828, -9.955, 7.015], [-2.556, -3.606, 7.018], [-6.393, -9.954, 7.016], [-5.11, -10.846, 7.028], [-6.383, -6.327, 7.04], [-3.836, -6.327, 7.04], [-5.109, -7.237, 7.047], [-1.294, -1.744, 8.266], [-5.106, -8.206, 8.237], [-2.557, -0.925, 8.258], [-3.819, -1.744, 8.266], [-2.554, -8.141, 8.255], [-3.844, -9.033, 8.28], [-6.371, -9.032, 8.282], [-5.112, -0.852, 8.32], [-2.555, -4.532, 8.308], [-5.11, -4.538, 8.354], [-3.832, -5.448, 8.358], [-6.388, -5.449, 8.358], [-5.107, -3.449, 9.366], [-2.553, -7.17, 9.426], [-2.553, -10.621, 9.451], [-2.552, -3.542, 9.454], [-1.284, -2.701, 9.513], [-3.819, -2.702, 9.512], [-6.465, -6.306, 9.623], [-3.753, -6.306, 9.624], [-6.443, -9.804, 9.673], [-3.773, -9.805, 9.673], [-5.109, -7.755, 10.395], [-2.554, -0.44, 10.497], [-2.556, -5.732, 11.391], [-3.83, -3.16, 11.539], [-1.28, -3.167, 11.535], [-2.554, -9.362, 11.586], [-5.112, -1.056, 13.061], [-5.11, -4.844, 13.302], [-6.372, -7.42, 13.272], [-3.847, -7.418, 13.27], [-5.107, -9.991, 13.587], [-2.551, -2.714, 13.945], [-2.554, -5.461, 15.079], [-2.556, -9.12, 15.266], [-1.273, -0.819, 15.617], [-3.835, -0.819, 15.617], [-5.111, -3.44, 15.857], [-5.11, -7.127, 15.91], [-5.107, -9.75, 17.351], [-2.556, -2.618, 17.437], [-3.835, -5.224, 17.686], [-1.276, -5.222, 17.684], [-2.554, -7.773, 17.981], [-5.109, -0.608, 18.213]]}}], "notes_on_the_results": {"notes": ["the search could add or remove atoms at the chemical potentials given, as if from a reservoir, and the interface energy includes what that gained; had the two crystals been their only source, with pure elements left over, the same cells would give 2.94 J/m², or less if those elements reacted in turn"]}, "run_times": ["structure search with the learned potential PET-MAD, 3 runs (212 to 227 atoms): 877 to 1,707 s each on 16 vCPUs (AMD EPYC).", "r²SCAN relaxation in our DFT code (212 atoms): 339 s on 16 vCPUs (AMD EPYC).", "r²SCAN single point in our DFT code (212 atoms): 827 s on 16 vCPUs (Intel Xeon)."]}